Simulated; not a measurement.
{"formula": "SrCaCuO3", "space_group": "C2/m", "property": "lattice thermal conductivity", "of": {"temperature_K": 600}, "method": {"name": "the phonons' Boltzmann equation with three-phonon, four-phonon and isotope scattering but none by spins, and wave-like tunnelling between branches, on forces from r²SCAN", "program": "The DFT code, phono3py 4.13 and FourPhonon 1.3, with our own scripts for the force constants", "known_error": "In our test of r²SCAN near 300 K on 7 crystals with such strongly damped phonons, it was typically a factor of 1.4 from the measured value, and mostly too low. None of those was a metal or a magnet, or held hydrogen."}, "notes": ["Sr and Ca are ordered here on sites with like surroundings, over which a real sample may mix them at random. The conductivity is the ordered model's. Scattering by disorder is left out, so the disordered alloy's may be several times lower, above all where it mixes unlike masses.", "The conductivity is a mean over directions, for the perfect lattice as it is at 0 K, whether or not that survives to this temperature.", "The force constants were fitted to the forces in 58 randomly displaced supercells, with Born charges found by perturbation theory with PBEsol+U, on the crystal as relaxed in that, with a U of 7 eV on Cu.", "The strongest bonds set the cubic forces' share, which says little of a loosely held atom.", "The carriers' medians are weighted by the heat that each mode carries, and that of the free path needn't be the product of the other two. These medians follow whichever modes still carry the heat, so more scattering can raise them.", "Branches are counted from the lowest at each wavevector.", "The phonons' mesh has 910 wavevectors, and a listed mode's share of the heat is that of all its equivalent wavevectors together. The modes nearest Γ also stand for the longer waves that the mesh misses, so their shares, and those of the lowest frequencies, depend on the mesh.", "Tunnelling between branches is in the conductivity, and is left out of the shares of the heat and of the medians.", "The heat capacity and the diffusivity too are the vibrations' alone.", "Wavevectors q are in the reciprocal axes of the conventional cell.", "The remaining notes are on the crystal's structure and ground state.", "r²SCAN can choose the wrong magnetic order, or give one to a crystal that really has none."], "caution": "Some of these results are doubtful; see the notes after them.", "values": {"conductivity_W_per_m_K": 3.3, "conductivity_by_axis_W_per_m_K": {"a": 3.5, "b": 4.0, "c": 2.6}, "isotopically_pure_conductivity_W_per_m_K": 3.4, "conductivity_in_100_nm_grains_W_per_m_K": 2.7, "conductivity_by_axis_within_one_100_nm_grain_W_per_m_K": {"a": 2.7, "b": 3.4, "c": 2.2}, "frequency_below_which_heat_is_carried_in_100_nm_grains_cm-1": {"50%": 93, "90%": 299}, "percent_of_heat_by_the_lowest_three_branches_in_100_nm_grains": 64, "lattice_thermal_diffusivity_mm2_per_s": 1.1, "isochoric_heat_capacity_MJ_per_m3_K": 2.95, "heat_carriers": {"median_free_path_nm": 11, "median_speed_km_per_s": 3.4, "median_lifetime_ps": 3.2, "percent_of_heat_capacity_that_carries_half_the_heat": 0.9}, "frequency_below_which_heat_is_carried_cm-1": {"50%": 79, "90%": 253}, "percent_of_heat_by_frequency_cm-1": {"0 to 50": 29, "50 to 100": 34, "100 to 150": 16, "150 to 200": 6, "200 to 250": 4, "250 to 300": 2, "300 to 350": 2, "350 to 400": 1, "400 to 450": 1, "over 450": 4}, "percent_of_heat_by_branch": {"1": 16, "2": 35, "3": 21, "4": 3, "5": 2, "6": 2, "7 to 36": 22}, "modes_that_carry_the_most_heat": [{"branch": 2, "at": "q = (1/5, 0, 0)", "equivalent_wavevectors": 2, "frequency_cm-1": 23, "speed_km_per_s": 4.3, "lifetime_ps": 92, "percent_of_heat": 4.8}, {"branch": 2, "at": "q = (0, 1/13, 0)", "equivalent_wavevectors": 2, "frequency_cm-1": 29, "speed_km_per_s": 4.3, "lifetime_ps": 53, "percent_of_heat": 4.0}, {"branch": 3, "at": "q = (1/5, 1/13, 0)", "equivalent_wavevectors": 4, "frequency_cm-1": 62, "speed_km_per_s": 6.9, "lifetime_ps": 11, "percent_of_heat": 3.2}, {"branch": 3, "at": "q = (0, 0, 1/7)", "equivalent_wavevectors": 2, "frequency_cm-1": 43, "speed_km_per_s": 5.7, "lifetime_ps": 13, "percent_of_heat": 1.7}, {"branch": 2, "at": "q = (0, 1/13, 1/7)", "equivalent_wavevectors": 4, "frequency_cm-1": 39, "speed_km_per_s": 3.9, "lifetime_ps": 16, "percent_of_heat": 1.5}, {"branch": 3, "at": "q = (1/5, 0, 0)", "equivalent_wavevectors": 2, "frequency_cm-1": 38, "speed_km_per_s": 6.9, "lifetime_ps": 11, "percent_of_heat": 1.5}, {"branch": 3, "at": "q = (0, 1/13, 0)", "equivalent_wavevectors": 2, "frequency_cm-1": 46, "speed_km_per_s": 6.7, "lifetime_ps": 8.0, "percent_of_heat": 1.4}, {"branch": 3, "at": "q = (1/5, 0, −1/7)", "equivalent_wavevectors": 2, "frequency_cm-1": 46, "speed_km_per_s": 5.7, "lifetime_ps": 10, "percent_of_heat": 1.3}], "heat_capacity_weighted_anharmonic_linewidth_percent_of_frequency": 5.1, "cubic_forces_at_classical_thermal_displacements_percent_of_harmonic": 24, "four_phonon_percent_of_heat_carrying_phonons_scattering": 9, "tunnelling_percent_of_conductivity": 16}, "structure": {"cell": {"a": 12.828, "b": 3.841, "c": 6.774, "beta": 105.24}, "sites": [["Sr", "4i", 0.1471, 0, 0.0754], ["Ca", "4i", 0.1492, 0, 0.5721], ["Cu", "4i", 0.4987, 0, 0.7318], ["O", "4i", 0.0008, 0, 0.2675], ["O", "4i", 0.3404, 0, 0.6593], ["O", "4i", 0.3445, 0, 0.184]], "relaxed_in": "r²SCAN", "starting_structure": "a calculated one from the Alexandria database"}, "ground_state": {"method": "r²SCAN", "program": "dft", "energy_above_hull_meV_per_atom": 8, "magnetic_order": "antiferromagnetic"}, "notes_on_the_results": {"notes": ["The forces are those of the antiferromagnetic state that was calculated, at 0 K. Its spins then have less symmetry than the crystal, so the fit averages the force constants over their domains, and misses the harmonic forces by 1.0%. Heat that the spins carry is left out, and so is their scattering of phonons. That scattering would lower the lattice's part, above all where the spins are disordered. In our test at 300 K, MnF₂, MnO and MnTe, and NiO and Fe₂O₃ with a U, came out at 0.7 to 1.4 times their measured conductivities, but Cr₂O₃ at 3.4 times.", "The conductivity would be 10% higher without four-phonon scattering, and 1% lower in the relaxation-time approximation.", "Our own correction for the longest sound waves, which phono3py's mesh samples poorly, gives 10% of the conductivity.", "The grains' walls are taken to scatter every phonon. The conductivity in grains includes 0.55 W/(m K) of tunnelling, which was calculated again with the walls' scattering added to the modes' widths. The values by axis within one grain include tunnelling.", "Tunnelling isn't calculated again for the mean values without four-phonon scattering and with one isotope of each element, but is held at 0.54 W/(m K).", "By the fitted force constants, the lowest optical mode at Γ is 117 cm⁻¹, moving the atoms mostly along b, with 91% of its kinetic energy on Sr; and the lowest mode of the waves that double the cell, at q = (0, 0, 1/2), is 68 cm⁻¹, moving the atoms mostly along b, with 65% of its kinetic energy on Sr, 20% on Cu and 14% on O. A mode can be low because its atoms are heavy, so these shares needn't show which atom is held most loosely.", "At 600 K its phonons are strongly damped. Heat then also shifts their frequencies, which is left out, and can change the value by a third or more.", "A separate calculation of its harmonic spectrum, by frozen waves, found no imaginary mode at its own wavevectors.", "The remaining notes are on the crystal's structure and ground state.", "Without a U, the gap in r²SCAN of a compound with moments on an open d shell can be several times too narrow."]}, "run_times": {"this_property": ["Drawing of randomly displaced supercells: 3 s on 4 vCPUs (AMD EPYC).", "r²SCAN single point, 62 runs (spin-polarised): from 21 s (72 atoms, 6 k-points) to 2.2 min (120 atoms, 12 k-points) on 16 vCPUs, summing to 57 min.", "PBEsol+U single point, 3 runs (24 atoms, spin-polarised): from 11 s (36 k-points) to 18 s (140 k-points) on 16 vCPUs (AMD EPYC), summing to 40 s.", "PBEsol+U single point, 2 runs (24 atoms, 18 k-points, spin-polarised, light settings): 12 to 13 s each on 4 vCPUs (AMD EPYC).", "PBEsol+U search for the lowest filling of the orbitals, 2 runs (24 atoms, 12 k-points, spin-polarised, light settings): 15 to 18 s each on 4 vCPUs (AMD EPYC).", "PBEsol+U relaxation (24 atoms, 36 k-points, spin-polarised, 5 steps): 16 s on 16 vCPUs (AMD EPYC).", "PBEsol+U single point with band energies, 3 runs (24 atoms, 140 k-points, spin-polarised): from 37 s (bands at 45 k-points) to 60 s (bands at 141 k-points) on 16 vCPUs (AMD EPYC), summing to 2.5 min.", "PBEsol+U DFPT permittivity and Born charges with their ground state (24 atoms, 80 k-points, further k-points of its own for the field's response, spin-polarised): 4.8 min on 16 vCPUs (AMD EPYC).", "phono3py and FourPhonon, phonon Boltzmann transport with three-phonon scattering and randomly sampled four-phonon processes, after a fit of force constants to given forces (12 atoms, 910 three-phonon q-points): 6.8 min on 16 vCPUs (AMD EPYC).", "Together these used 19 vCPU-hours."]}}